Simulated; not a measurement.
{"formula": "CaGeN2", "space_group": "I-42d", "property": "orbital make-up of the electronic states", "method": {"name": "r²SCAN, with Löwdin's projections of the states", "program": "our DFT code", "known_error": "In our tests on 61 crystals, our DFT code and VASP agreed within 0.05 eV on a centre and 1 point on a share nine times in ten, but another choice of orbitals often changes a share by 10 to 60% of itself, and typically moves a centre by 0.1 eV, or by 0.3 for an early metal's d and 0.7 for a metal's p."}, "notes": ["Our DFT code projects the states on free atoms' orbitals, made orthogonal by Löwdin's method, and our own script averages over energy, so counts and shares are approximate.", "A shell's centre is the mean energy of the middle 80% of its filled states, over all its element's atoms, and its marks are the means around their 10% and 90% points. Its count includes its share of the bonds, so a formally empty shell has one too.", "What a shell has below the lowest energy that is counted, as in the 2s bands of N, O and F, is left out, so its count can be short.", "Energies are from the valence-band top, and states are counted down to −12 eV, or −17 for Ge 4s. A shell may have gaps between its marks, so its centre is a mean and needn't be a level. Weight in a distant band can pull a mark far out, and the centre too.", "The shares of the highest filled and the lowest empty state are means over any states that are degenerate with them. Those within 0.3 eV can differ, since a flatter band nearby can outweigh that state.", "The empty d shell of Ca is projected on for the shares, and not for the counts.", "The d shell of Ca is wide enough to take in part of the neighbours' states, so its weight in the filled states can be too high.", "The remaining notes are on the crystal's structure and ground state.", "The gap in r²SCAN is typically 20 to 30% too narrow, by our tests."], "caution": "Some of these results are doubtful; see the notes after them.", "values": {"filled_shells": {"Ge 4s": {"electrons_per_atom": 1.0, "centre_eV": -10.41, "lower_mark_eV": -15.9, "upper_mark_eV": -5.0}, "Ge 4p": {"electrons_per_atom": 1.3, "centre_eV": -3.88, "lower_mark_eV": -6.2, "upper_mark_eV": -1.8}, "N 2p": {"electrons_per_atom": 4.5, "centre_eV": -2.24, "lower_mark_eV": -5.7, "upper_mark_eV": -0.7}}, "shares_within_0.3_eV_of_the_valence_band_top_percent": {"N 2p": 93, "Ca 3d": 3, "Ge 4p": 1, "the rest": 4}, "shares_within_0.3_eV_of_the_conduction_band_bottom_percent": {"N 2p": 11, "Ge 4s": 9, "Ca 3d": 2, "the rest": 77}, "shares_of_the_highest_filled_state_percent": {"N 2p": 94, "Ca 3d": 4, "the rest": 2}, "shares_of_the_lowest_empty_state_percent": {"Ge 4s": 9, "N 2p": 8, "Ca 3d": 1, "the rest": 82}}, "structure": {"cell": {"a": 5.419, "c": 7.158}, "sites": [["Ca", "4a", 0, 0, 0], ["Ge", "4b", 0, 0, 0.5], ["N", "8d", 0.3295, 0.25, 0.125]], "relaxed_in": "r²SCAN", "starting_structure": "a calculated one from the Materials Project"}, "ground_state": {"method": "r²SCAN", "program": "our DFT code", "energy_above_hull_meV_per_atom": 0, "magnetic_order": "none"}, "notes_on_the_results": {"notes": ["The rest of the states lies in shells that aren't named, such as most elements' outer s, or in no orbital, as between the atoms. At the conduction-band bottom it is so large that the named shells are a poor description. Most metals' empty p shells aren't projected on, so their neighbours' counts and shares take in part of that weight."]}, "run_times": {"this_property": ["Our DFT code, r²SCAN single point with density of states, 2 runs (8 atoms, 7×7×7 k-mesh, 15×15×15 k-mesh for the density of states): 11 to 12 s each on 16 vCPUs (AMD EPYC).", "Of these, the runs added for the analysis of the shells used 3.2 vCPU-minutes.", "Of these, the runs added for the analysis of the band edges used 2.9 vCPU-minutes."]}}